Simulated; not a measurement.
{"material": "LaRh₃ on ZnO(10-10)", "family": "contacts to zinc oxide and gallium oxide", "design": {"semiconductor": "ZnO", "face": "(10-10)", "contact": "LaRh3"}, "name": "LaRh₃ on ZnO(10-10)", "semiconductor": "ZnO", "semiconductor_face": "(10-10)", "contact": "LaRh3", "contact_structure": "relaxed from COD 1539391", "contact_space_group": "R-3m", "spin": "none, so any magnetic order is left out", "terminating_element": null, "segregated_element": null, "method": "Periodic cells of alternating semiconductor and contact, each with two interfaces and its own orientation of the contact, which takes the strain. The learned potential PET-MAD chose each cell's endings and arrangement. Our DFT code then relaxed all but the semiconductor's middle in r²SCAN (PAW, 480 eV). A barrier joins r²SCAN's Fermi level to the bulk's HSE06 band edges through the electrostatic potential in that middle, with spin–orbit coupling in the valence edge. It and the interface energy are means of the cell's two interfaces. The interface energy is against the bulk semiconductor and the strained contact, whose strain energy is the learned potential's, at the chemical potentials given, which are in the middle of any range that is left free, and against the pure element for any added atoms. That with no reservoir has each cell at the potentials that favour it least, of those that the two crystals allow. A relaxation has settled once its forces are under 0.12 eV/Å and the next step promises under 0.03 eV, or once they are under 0.35 eV/Å and two steps have gained under 0.03 eV.", "check_against_measurements": {"summary": "This method failed its comparison with measurements on such contacts. Against published electron barriers of 28 contacts on ZnO and β-Ga₂O₃, it was 0.57 eV off (root mean square), and 0.28 eV too low on average. The difference between two contacts was 0.75 eV off, which is worse than the 0.25 eV of predicting none, as it makes barriers vary with the metal far more than measured ones do. Compounds and interface energies are unchecked. That comparison came before the search was made to favour stoichiometric faces, and a rerun of most of its cases was still worse than predicting none. The calculated gaps of ZnO and β-Ga₂O₃ are only 2.50 and 4.19 eV, against a measured 3.35 (as quoted in Allen's thesis, University of Canterbury, 2008) and 4.88 (as quoted by Mock et al., Physical Review B 96, 245205, 2017), so hole barriers are probably too low. So these values are this method's, and aren't known to be a real contact's.", "properties": {}}, "notes": ["every interface is clean and at 0 K; the search lets the outer 3 to 4 Å of each crystal mix, which for a reactive metal can take up most or all of the contact, as that may be only 11 Å thick", "the search is short and can miss the lowest arrangement, and the barriers have no image lowering or band bending", "the k-mesh is shifted to leave out the zone's centre, so states at a band's very edge aren't sampled; a negative barrier means that the Fermi level lies in the band, and its size is rough", "VASP supplied the band edges' small steps from the k-mesh to the true extrema, and the spin–orbit shift", "in choosing the cells, any more or less O than a stoichiometric face has was priced at whichever end of the semiconductor's range of chemical potentials favours it least"], "caution": "Some of these results are doubtful; see the notes after them.", "electron_barrier_eV": -0.39, "hole_barrier_eV": 2.89, "hse06_band_gap_eV": 2.5, "interface_energy_J_per_m2": -1.0, "interface_energy_with_no_reservoir_J_per_m2": 0.2, "values_are": "means over the cells", "cells_without_a_result": 0, "barrier_standard_error_eV": 0.2, "barrier_standard_error_is": "from the difference between a cell's two interfaces", "chemical_potentials_against_the_elements_eV": {"Zn": -1.64, "O": -1.64, "La": -1.1, "Rh": -0.37}, "cells": [{"contact_face": "(01-12)", "contact_strains_percent": [3.6, -1.7], "area_angstrom2": 50.8, "formula": "La14O50Rh27Zn50", "electron_barrier_eV": -0.43, "hole_barrier_eV": 2.93, "interface_energy_J_per_m2": -0.65, "rough_electron_barriers_at_the_semiconductors_upper_and_lower_faces_from_the_field_in_its_middle_eV": [-0.61, -0.26], "k_mesh": [6, 4, 1], "largest_force_eV_per_angstrom": 0.073, "relaxation_settled": true, "thickest_mixed_layer_angstrom": 2.9, "contact_atoms": 41, "contact_atoms_over_3.6_angstrom_from_the_semiconductors": 23, "structure_from_the_learned_potential": {"lattice_angstrom": [[0.0, 5.226, 0.0], [-9.716, 0.0, 0.0], [2.468, -0.557, 39.894]], "species": ["La", "Rh", "Rh", "Rh", "Rh", "Rh", "Rh", "La", "Rh", "Zn", "La", "Zn", "Zn", "La", "O", "O", "O", "La", "Zn", "O", "O", "O", "Zn", "Zn", "Zn", "O", "O", "O", "Zn", "Zn", "O", "O", "Zn", "Zn", "Zn", "O", "O", "O", "O", "Zn", "Zn", "Zn", "Zn", "O", "Zn", "O", "Zn", "O", "Zn", "O", "Zn", "O", "Zn", "O", "Zn", "O", "Zn", "O", "Zn", "O", "Zn", "O", "Zn", "O", "Zn", "O", "Zn", "O", "Zn", "O", "Zn", "O", "Zn", "O", "Zn", "O", "Zn", "O", "Zn", "O", "Zn", "O", "Zn", "O", "Zn", "O", "Zn", "O", "Zn", "O", "Zn", "Zn", "O", "O", "O", "Zn", "Zn", "Zn", "O", "O", "Zn", "O", "O", "Zn", "O", "O", "La", "La", "Zn", "O", "Zn", "O", "Zn", "Zn", "Rh", "La", "Rh", "La", "Rh", "Rh", "Rh", "Rh", "Rh", "Rh", "La", "Rh", "La", "Rh", "Rh", "La", "Rh", "Rh", "Rh", "Rh", "Rh", "Rh", "La", "Rh", "La", "Rh", "Rh"], "cartesian_positions_angstrom": [[-1.798, 2.021, -17.363], [-5.874, 4.59, -16.938], [-8.266, 3.375, -16.898], [-8.227, 0.768, -16.834], [-4.099, 0.792, -15.66], [-6.602, 2.16, -15.156], [-4.142, 3.418, -15.297], [-0.845, 4.691, -15.242], [-9.416, 2.209, -14.772], [-2.273, 2.029, -14.403], [-6.972, 4.798, -14.096], [-4.727, 1.698, -13.488], [-6.868, 2.108, -12.39], [-3.435, 4.152, -12.335], [-8.056, 0.521, -12.103], [-5.136, 0.37, -12.096], [-1.497, 5.3, -12.146], [-0.161, 1.956, -12.082], [-8.053, 5.026, -10.294], [-4.78, 3.238, -10.339], [-8.171, 3.063, -10.404], [-1.593, 3.034, -10.316], [-5.012, 5.214, -10.112], [-1.557, 5.007, -10.115], [-6.455, 2.596, -9.438], [-3.242, 0.495, -9.394], [-9.676, 0.56, -9.366], [-6.586, 0.618, -9.271], [-3.249, 2.484, -9.334], [-9.67, 2.542, -9.166], [-6.476, 3.213, -7.553], [-3.232, 3.181, -7.506], [-3.249, 5.16, -7.45], [-6.495, 5.188, -7.4], [-9.705, 5.212, -7.415], [-9.712, 3.236, -7.408], [-1.632, 0.606, -6.562], [-4.853, 0.604, -6.553], [-8.104, 0.627, -6.518], [-4.871, 2.588, -6.553], [-8.047, 2.6, -6.515], [-1.643, 2.583, -6.501], [-4.857, -0.003, -4.65], [-4.86, 3.239, -4.704], [-1.621, 0.004, -4.651], [-1.621, 3.251, -4.675], [-8.099, -0.002, -4.63], [-8.092, 3.248, -4.679], [-6.478, 2.62, -3.74], [-6.478, 0.64, -3.74], [-3.239, 2.62, -3.74], [-3.239, 0.64, -3.74], [0.0, 2.62, -3.74], [0.0, 0.64, -3.74], [-3.239, 0.008, -1.87], [-3.239, 3.253, -1.87], [0.0, 0.008, -1.87], [0.0, 3.253, -1.87], [-6.478, 0.008, -1.87], [-6.478, 3.253, -1.87], [-4.858, 2.62, -0.935], [-4.858, 0.64, -0.935], [-1.619, 2.62, -0.935], [-1.619, 0.64, -0.935], [-8.097, 2.62, -0.935], [-8.097, 0.64, -0.935], [-1.619, 0.008, 0.935], [-1.619, 3.253, 0.935], [-8.097, 0.008, 0.935], [-8.097, 3.253, 0.935], [-4.858, 0.008, 0.935], [-4.858, 3.253, 0.935], [-3.239, 2.62, 1.87], [-3.239, 0.64, 1.87], [0.0, 2.62, 1.87], [0.0, 0.64, 1.87], [-6.478, 2.62, 1.87], [-6.478, 0.64, 1.87], [0.0, 0.008, 3.74], [0.0, 3.253, 3.74], [-6.478, 0.008, 3.74], [-6.478, 3.253, 3.74], [-3.239, 0.008, 3.74], [-3.239, 3.253, 3.74], [-1.618, 2.574, 4.561], [-1.613, 0.604, 4.689], [-8.086, 2.588, 4.615], [-8.112, 0.602, 4.727], [-4.87, 2.655, 4.679], [-4.861, 0.67, 4.725], [-1.641, 5.136, 6.487], [-8.063, 5.124, 6.544], [-1.499, 3.149, 6.443], [-8.071, 3.153, 6.518], [-4.9, 3.406, 6.572], [-4.898, 0.197, 6.65], [-9.637, 2.298, 7.241], [-3.225, 2.851, 7.289], [-3.166, 0.834, 7.462], [-6.571, 0.732, 7.578], [-6.444, 2.791, 7.608], [-0.051, 0.174, 7.701], [-2.531, 3.578, 9.083], [-0.428, 4.048, 9.264], [-9.678, 2.267, 9.243], [-6.906, 3.176, 9.469], [-2.052, 1.17, 9.526], [-7.729, 0.897, 9.73], [-3.809, 3.721, 10.508], [-0.42, 5.208, 10.807], [-6.274, 3.382, 11.299], [-7.372, 1.572, 11.872], [-1.664, 4.182, 12.275], [-3.3, 1.492, 12.38], [-4.274, 4.071, 12.773], [-9.451, 1.379, 13.034], [-7.038, 4.052, 13.687], [-5.944, 1.345, 13.791], [-2.452, 2.781, 14.384], [-0.131, 4.055, 14.402], [-2.498, 0.155, 14.407], [-8.009, 2.732, 15.752], [-8.04, 0.152, 15.765], [-0.665, 1.465, 15.848], [-4.812, 4.04, 15.991], [-3.326, 1.479, 16.488], [-1.249, 4.075, 17.276], [-6.058, 1.442, 17.183], [-8.818, 1.442, 17.96], [-7.397, 4.069, 18.378], [-1.774, 1.468, 18.647], [-4.121, 0.157, 18.664], [-4.144, 2.765, 18.691], [-9.722, 0.125, 20.084], [-9.691, 2.777, 20.065], [-2.354, 4.056, 20.155], [-6.384, 1.471, 20.345], [-4.995, 4.106, 20.85], [-2.933, 1.445, 21.566], [-7.726, 4.099, 21.553], [-0.775, 3.997, 22.308]]}, "structure_relaxed_in_r2scan": {"lattice_angstrom": [[0.0, 5.226, 0.0], [-9.716, 0.0, 0.0], [2.585, -0.566, 39.958]], "species": ["La", "Rh", "Rh", "Rh", "Rh", "Rh", "Rh", "La", "Rh", "Zn", "La", "Zn", "Zn", "La", "O", "O", "O", "La", "Zn", "O", "O", "O", "Zn", "Zn", "Zn", "O", "O", "O", "Zn", "Zn", "O", "O", "Zn", "Zn", "Zn", "O", "O", "O", "O", "Zn", "Zn", "Zn", "Zn", "O", "Zn", "O", "Zn", "O", "Zn", "O", "Zn", "O", "Zn", "O", "Zn", "O", "Zn", "O", "Zn", "O", "Zn", "O", "Zn", "O", "Zn", "O", "Zn", "O", "Zn", "O", "Zn", "O", "Zn", "O", "Zn", "O", "Zn", "O", "Zn", "O", "Zn", "O", "Zn", "O", "Zn", "O", "Zn", "O", "Zn", "O", "Zn", "Zn", "O", "O", "O", "Zn", "Zn", "Zn", "O", "O", "Zn", "O", "O", "Zn", "O", "O", "La", "La", "Zn", "O", "Zn", "O", "Zn", "Zn", "Rh", "La", "Rh", "La", "Rh", "Rh", "Rh", "Rh", "Rh", "Rh", "La", "Rh", "La", "Rh", "Rh", "La", "Rh", "Rh", "Rh", "Rh", "Rh", "Rh", "La", "Rh", "La", "Rh", "Rh"], "cartesian_positions_angstrom": [[-1.839, 2.03, -17.427], [-5.9, 4.602, -16.972], [-8.288, 3.408, -16.956], [-8.23, 0.822, -16.902], [-4.139, 0.76, -15.647], [-6.799, 2.224, -15.013], [-4.214, 3.361, -15.417], [-0.902, 4.712, -15.421], [-9.568, 2.222, -14.908], [-2.339, 2.041, -14.424], [-7.045, 4.843, -14.126], [-4.793, 1.793, -13.536], [-6.858, 2.071, -12.268], [-3.466, 4.334, -12.488], [-8.112, 0.516, -12.104], [-5.212, 0.466, -12.084], [-1.504, 5.324, -12.095], [-0.184, 1.982, -12.099], [-8.04, 5.016, -10.307], [-4.744, 3.261, -10.385], [-8.062, 3.038, -10.452], [-1.504, 3.032, -10.273], [-4.981, 5.216, -10.121], [-1.532, 5.0, -10.113], [-6.38, 2.601, -9.422], [-3.222, 0.519, -9.398], [-9.639, 0.538, -9.34], [-6.561, 0.62, -9.279], [-3.207, 2.508, -9.389], [-9.585, 2.523, -9.175], [-6.453, 3.216, -7.544], [-3.215, 3.185, -7.526], [-3.233, 5.165, -7.474], [-6.48, 5.194, -7.414], [-9.686, 5.202, -7.413], [-9.677, 3.224, -7.411], [-1.618, 0.603, -6.561], [-4.836, 0.607, -6.555], [-8.083, 0.623, -6.509], [-4.838, 2.591, -6.559], [-8.024, 2.595, -6.509], [-1.627, 2.583, -6.523], [-4.856, -0.001, -4.661], [-4.858, 3.241, -4.702], [-1.621, 0.002, -4.661], [-1.62, 3.247, -4.681], [-8.097, -0.003, -4.633], [-8.09, 3.249, -4.671], [-6.478, 2.62, -3.74], [-6.478, 0.64, -3.74], [-3.239, 2.62, -3.74], [-3.239, 0.64, -3.74], [0.0, 2.62, -3.74], [0.0, 0.64, -3.74], [-3.239, 0.008, -1.87], [-3.239, 3.253, -1.87], [0.0, 0.008, -1.87], [0.0, 3.253, -1.87], [-6.478, 0.008, -1.87], [-6.478, 3.253, -1.87], [-4.858, 2.62, -0.935], [-4.858, 0.64, -0.935], [-1.619, 2.62, -0.935], [-1.619, 0.64, -0.935], [-8.097, 2.62, -0.935], [-8.097, 0.64, -0.935], [-1.619, 0.008, 0.935], [-1.619, 3.253, 0.935], [-8.097, 0.008, 0.935], [-8.097, 3.253, 0.935], [-4.858, 0.008, 0.935], [-4.858, 3.253, 0.935], [-3.239, 2.62, 1.87], [-3.239, 0.64, 1.87], [0.0, 2.62, 1.87], [0.0, 0.64, 1.87], [-6.478, 2.62, 1.87], [-6.478, 0.64, 1.87], [0.0, 0.008, 3.74], [0.0, 3.253, 3.74], [-6.478, 0.008, 3.74], [-6.478, 3.253, 3.74], [-3.239, 0.008, 3.74], [-3.239, 3.253, 3.74], [-1.62, 2.569, 4.572], [-1.612, 0.6, 4.682], [-8.083, 2.584, 4.625], [-8.112, 0.6, 4.726], [-4.87, 2.65, 4.688], [-4.864, 0.667, 4.718], [-1.625, 5.125, 6.485], [-8.078, 5.117, 6.555], [-1.511, 3.142, 6.446], [-8.067, 3.148, 6.517], [-4.898, 3.397, 6.576], [-4.91, 0.188, 6.651], [-9.642, 2.298, 7.237], [-3.229, 2.85, 7.322], [-3.18, 0.822, 7.431], [-6.573, 0.733, 7.577], [-6.44, 2.793, 7.616], [-0.051, 0.143, 7.703], [-2.558, 3.538, 9.114], [-0.412, 3.99, 9.357], [-9.686, 2.226, 9.215], [-6.92, 3.18, 9.462], [-2.061, 1.084, 9.485], [-7.727, 0.911, 9.726], [-3.72, 3.504, 10.653], [-0.425, 5.197, 10.831], [-6.292, 3.408, 11.309], [-7.407, 1.616, 11.87], [-1.708, 4.185, 12.335], [-3.246, 1.543, 12.364], [-4.319, 4.193, 12.8], [-9.488, 1.388, 13.015], [-6.975, 4.077, 13.76], [-5.963, 1.392, 13.773], [-2.524, 2.823, 14.431], [-0.163, 4.06, 14.39], [-2.528, 0.211, 14.407], [-8.052, 2.765, 15.786], [-8.088, 0.184, 15.774], [-0.738, 1.511, 15.87], [-4.855, 4.075, 16.012], [-3.331, 1.503, 16.542], [-1.238, 4.104, 17.242], [-6.082, 1.465, 17.176], [-8.83, 1.463, 17.946], [-7.395, 4.088, 18.409], [-1.724, 1.474, 18.644], [-4.085, 0.177, 18.677], [-4.109, 2.779, 18.708], [-9.702, 0.14, 20.107], [-9.688, 2.783, 20.083], [-2.343, 4.087, 20.137], [-6.336, 1.49, 20.324], [-4.907, 4.121, 20.883], [-2.879, 1.466, 21.603], [-7.649, 4.111, 21.542], [-0.75, 4.004, 22.293]]}}, {"contact_face": "(0001)", "contact_strains_percent": [5.5, -1.7], "area_angstrom2": 50.8, "formula": "La17O46Rh38Zn43", "electron_barrier_eV": -0.35, "hole_barrier_eV": 2.85, "interface_energy_J_per_m2": -1.35, "rough_electron_barriers_at_the_semiconductors_upper_and_lower_faces_from_the_field_in_its_middle_eV": [0.01, -0.72], "k_mesh": [6, 4, 1], "largest_force_eV_per_angstrom": 0.094, "relaxation_settled": true, "thickest_mixed_layer_angstrom": 2.1, "contact_atoms": 55, "contact_atoms_over_3.6_angstrom_from_the_semiconductors": 41, "structure_from_the_learned_potential": {"lattice_angstrom": [[0.0, 5.226, 0.0], [-9.716, 0.0, 0.0], [4.565, -0.349, 41.415]], "species": ["Rh", "Rh", "Rh", "Rh", "Rh", "Rh", "La", "La", "Rh", "Rh", "La", "O", "La", "O", "O", "Zn", "Zn", "Zn", "O", "O", "O", "La", "O", "O", "Zn", "O", "Zn", "Zn", "O", "Zn", "O", "O", "Zn", "Zn", "Zn", "O", "Zn", "O", "Zn", "O", "Zn", "O", "Zn", "O", "Zn", "O", "Zn", "O", "Zn", "O", "Zn", "O", "Zn", "O", "Zn", "O", "Zn", "O", "Zn", "O", "Zn", "O", "Zn", "O", "Zn", "O", "Zn", "O", "Zn", "O", "Zn", "O", "Zn", "O", "Zn", "O", "Zn", "O", "Zn", "O", "Zn", "O", "Zn", "Zn", "O", "Zn", "O", "O", "Zn", "Zn", "O", "O", "O", "Zn", "O", "O", "Zn", "Zn", "Zn", "O", "Zn", "O", "La", "La", "Rh", "Rh", "La", "La", "Rh", "Rh", "Rh", "Rh", "Rh", "Rh", "Rh", "Rh", "La", "La", "Rh", "Rh", "Rh", "Rh", "Rh", "Rh", "Rh", "Rh", "La", "La", "Rh", "Rh", "La", "La", "Rh", "Rh", "Rh", "Rh", "Rh", "Rh", "Rh", "Rh", "La", "La", "Rh", "Rh"], "cartesian_positions_angstrom": [[-8.815, 2.632, -14.657], [-3.966, 2.625, -14.519], [-6.355, 1.265, -14.464], [-1.541, 3.989, -14.423], [-3.992, 5.225, -14.33], [-8.797, 5.218, -14.4], [-1.662, 1.442, -13.064], [-6.273, 3.787, -13.015], [-7.98, 1.391, -12.392], [-3.01, 3.866, -12.06], [-9.497, 4.1, -11.656], [-0.099, 1.605, -11.296], [-4.962, 1.059, -11.017], [-4.862, 3.501, -10.864], [-7.504, 2.985, -10.842], [-2.011, 5.118, -10.087], [-2.869, 2.91, -9.55], [-6.247, 3.725, -9.508], [-0.188, 4.948, -9.318], [-6.498, 0.442, -9.286], [-3.334, 1.034, -9.248], [-8.619, 1.642, -9.22], [-6.503, 3.194, -7.604], [-3.192, 3.335, -7.588], [-3.281, 0.084, -7.487], [-9.645, 2.914, -7.384], [-6.438, 5.234, -7.32], [-0.143, 4.827, -7.329], [-8.173, 0.542, -6.618], [-4.806, 2.661, -6.632], [-1.636, 0.55, -6.529], [-4.852, 0.681, -6.494], [-1.662, 2.524, -6.548], [-8.009, 2.556, -6.397], [-4.847, -0.007, -4.624], [-4.862, 3.242, -4.743], [-1.63, -0.025, -4.628], [-1.621, 3.22, -4.706], [-8.104, 0.025, -4.645], [-8.084, 3.272, -4.641], [-6.478, 2.62, -3.74], [-6.478, 0.64, -3.74], [-3.239, 2.62, -3.74], [-3.239, 0.64, -3.74], [0.0, 2.62, -3.74], [0.0, 0.64, -3.74], [-3.239, 0.008, -1.87], [-3.239, 3.253, -1.87], [0.0, 0.008, -1.87], [0.0, 3.253, -1.87], [-6.478, 0.008, -1.87], [-6.478, 3.253, -1.87], [-4.858, 2.62, -0.935], [-4.858, 0.64, -0.935], [-1.619, 2.62, -0.935], [-1.619, 0.64, -0.935], [-8.097, 2.62, -0.935], [-8.097, 0.64, -0.935], [-1.619, 0.008, 0.935], [-1.619, 3.253, 0.935], [-8.097, 0.008, 0.935], [-8.097, 3.253, 0.935], [-4.858, 0.008, 0.935], [-4.858, 3.253, 0.935], [-3.239, 2.62, 1.87], [-3.239, 0.64, 1.87], [0.0, 2.62, 1.87], [0.0, 0.64, 1.87], [-6.478, 2.62, 1.87], [-6.478, 0.64, 1.87], [0.0, 0.008, 3.74], [0.0, 3.253, 3.74], [-6.478, 0.008, 3.74], [-6.478, 3.253, 3.74], [-3.239, 0.008, 3.74], [-3.239, 3.253, 3.74], [-1.627, 2.617, 4.659], [-1.616, 0.635, 4.679], [-8.098, 2.607, 4.606], [-8.094, 0.641, 4.655], [-4.853, 2.617, 4.668], [-4.855, 0.629, 4.724], [-1.608, 5.205, 6.519], [-8.081, 5.238, 6.5], [-8.126, 3.273, 6.452], [-4.83, 5.234, 6.602], [-4.838, 3.246, 6.573], [-1.702, 3.226, 6.559], [-6.514, 2.654, 7.362], [-0.022, 2.658, 7.363], [-9.685, 0.675, 7.436], [-6.486, 0.679, 7.485], [-3.179, 0.549, 7.542], [-3.282, 2.574, 7.535], [-6.791, 3.436, 9.145], [-9.694, 3.407, 9.189], [-0.084, 0.183, 9.324], [-6.858, 0.196, 9.343], [-2.658, 0.589, 9.447], [-3.397, 2.401, 9.583], [-8.283, 2.287, 9.933], [-3.575, 4.755, 10.816], [-5.281, 3.182, 10.821], [-1.623, 3.278, 10.866], [-0.143, 0.942, 11.73], [-7.072, 0.937, 11.734], [-8.377, 3.747, 12.698], [-3.553, 0.707, 12.767], [-5.97, 2.229, 13.904], [-6.019, 4.847, 13.98], [-1.134, 4.845, 13.961], [-1.17, 2.25, 13.98], [-8.462, 1.014, 14.117], [-3.584, 3.495, 14.15], [-5.314, 3.487, 16.119], [-0.498, 0.922, 16.136], [-3.598, 0.932, 16.236], [-8.458, 3.545, 16.216], [-6.697, 0.988, 16.119], [-1.874, 3.575, 16.136], [-3.59, 3.554, 18.199], [-8.445, 0.934, 18.167], [-6.031, 4.851, 18.279], [-1.15, 2.259, 18.293], [-6.037, 2.236, 18.319], [-1.157, 4.859, 18.328], [-3.549, 0.953, 19.761], [-8.412, 3.562, 19.751], [-5.11, 3.541, 20.474], [-0.245, 0.982, 20.482], [-6.703, 0.955, 21.231], [-1.836, 3.571, 21.255], [-4.242, 4.891, 22.61], [-9.095, 2.265, 22.75], [-4.232, 2.269, 22.732], [-9.092, 4.865, 22.624], [-6.681, 3.573, 22.716], [-1.79, 0.964, 22.753], [-3.422, 0.798, 24.794], [-8.304, 3.725, 24.855], [-1.791, 3.47, 24.829], [-6.654, 1.064, 24.801], [-5.071, 3.708, 24.806], [-0.103, 0.817, 24.846]]}, "structure_relaxed_in_r2scan": {"lattice_angstrom": [[0.0, 5.226, 0.0], [-9.716, 0.0, 0.0], [4.61, -0.359, 41.545]], "species": ["Rh", "Rh", "Rh", "Rh", "Rh", "Rh", "La", "La", "Rh", "Rh", "La", "O", "La", "O", "O", "Zn", "Zn", "Zn", "O", "O", "O", "La", "O", "O", "Zn", "O", "Zn", "Zn", "O", "Zn", "O", "O", "Zn", "Zn", "Zn", "O", "Zn", "O", "Zn", "O", "Zn", "O", "Zn", "O", "Zn", "O", "Zn", "O", "Zn", "O", "Zn", "O", "Zn", "O", "Zn", "O", "Zn", "O", "Zn", "O", "Zn", "O", "Zn", "O", "Zn", "O", "Zn", "O", "Zn", "O", "Zn", "O", "Zn", "O", "Zn", "O", "Zn", "O", "Zn", "O", "Zn", "O", "Zn", "Zn", "O", "Zn", "O", "O", "Zn", "Zn", "O", "O", "O", "Zn", "O", "O", "Zn", "Zn", "Zn", "O", "Zn", "O", "La", "La", "Rh", "Rh", "La", "La", "Rh", "Rh", "Rh", "Rh", "Rh", "Rh", "Rh", "Rh", "La", "La", "Rh", "Rh", "Rh", "Rh", "Rh", "Rh", "Rh", "Rh", "La", "La", "Rh", "Rh", "La", "La", "Rh", "Rh", "Rh", "Rh", "Rh", "Rh", "Rh", "Rh", "La", "La", "Rh", "Rh"], "cartesian_positions_angstrom": [[-8.789, 2.668, -14.621], [-3.953, 2.647, -14.48], [-6.423, 1.292, -14.634], [-1.573, 3.997, -14.506], [-3.986, 5.244, -14.424], [-8.767, 5.256, -14.548], [-1.608, 1.423, -13.126], [-6.206, 3.771, -13.016], [-7.897, 1.33, -12.441], [-2.961, 3.909, -12.102], [-9.45, 4.11, -11.693], [-0.064, 1.583, -11.357], [-4.956, 1.04, -10.978], [-4.856, 3.492, -10.82], [-7.508, 2.993, -10.84], [-1.974, 5.167, -10.144], [-2.907, 2.964, -9.587], [-6.276, 3.738, -9.509], [-0.147, 4.939, -9.345], [-6.507, 0.456, -9.274], [-3.306, 1.057, -9.259], [-8.636, 1.659, -9.251], [-6.505, 3.22, -7.59], [-3.197, 3.352, -7.607], [-3.282, 0.1, -7.51], [-9.647, 2.916, -7.392], [-6.44, 5.25, -7.323], [-0.138, 4.826, -7.358], [-8.179, 0.555, -6.616], [-4.806, 2.673, -6.645], [-1.632, 0.551, -6.541], [-4.849, 0.695, -6.494], [-1.671, 2.528, -6.568], [-8.013, 2.564, -6.4], [-4.847, -0.004, -4.639], [-4.862, 3.246, -4.737], [-1.631, -0.023, -4.647], [-1.622, 3.219, -4.708], [-8.105, 0.027, -4.659], [-8.084, 3.276, -4.634], [-6.478, 2.62, -3.74], [-6.478, 0.64, -3.74], [-3.239, 2.62, -3.74], [-3.239, 0.64, -3.74], [0.0, 2.62, -3.74], [0.0, 0.64, -3.74], [-3.239, 0.008, -1.87], [-3.239, 3.253, -1.87], [0.0, 0.008, -1.87], [0.0, 3.253, -1.87], [-6.478, 0.008, -1.87], [-6.478, 3.253, -1.87], [-4.858, 2.62, -0.935], [-4.858, 0.64, -0.935], [-1.619, 2.62, -0.935], [-1.619, 0.64, -0.935], [-8.097, 2.62, -0.935], [-8.097, 0.64, -0.935], [-1.619, 0.008, 0.935], [-1.619, 3.253, 0.935], [-8.097, 0.008, 0.935], [-8.097, 3.253, 0.935], [-4.858, 0.008, 0.935], [-4.858, 3.253, 0.935], [-3.239, 2.62, 1.87], [-3.239, 0.64, 1.87], [0.0, 2.62, 1.87], [0.0, 0.64, 1.87], [-6.478, 2.62, 1.87], [-6.478, 0.64, 1.87], [0.0, 0.008, 3.74], [0.0, 3.253, 3.74], [-6.478, 0.008, 3.74], [-6.478, 3.253, 3.74], [-3.239, 0.008, 3.74], [-3.239, 3.253, 3.74], [-1.626, 2.619, 4.672], [-1.616, 0.639, 4.668], [-8.098, 2.609, 4.623], [-8.094, 0.642, 4.65], [-4.854, 2.615, 4.676], [-4.857, 0.63, 4.709], [-1.601, 5.217, 6.522], [-8.08, 5.244, 6.51], [-8.128, 3.28, 6.459], [-4.848, 5.23, 6.598], [-4.845, 3.245, 6.568], [-1.696, 3.236, 6.56], [-6.518, 2.661, 7.392], [-0.022, 2.678, 7.402], [-9.685, 0.691, 7.428], [-6.489, 0.683, 7.487], [-3.195, 0.558, 7.497], [-3.28, 2.578, 7.538], [-6.789, 3.45, 9.163], [-9.685, 3.422, 9.224], [-0.138, 0.207, 9.337], [-6.839, 0.197, 9.369], [-2.679, 0.57, 9.417], [-3.377, 2.39, 9.561], [-8.288, 2.25, 9.96], [-3.568, 4.75, 10.794], [-5.271, 3.146, 10.82], [-1.633, 3.267, 10.896], [-0.143, 0.933, 11.765], [-7.057, 0.935, 11.74], [-8.386, 3.734, 12.708], [-3.576, 0.72, 12.743], [-6.017, 2.262, 13.948], [-6.016, 4.877, 13.952], [-1.168, 4.852, 13.962], [-1.2, 2.26, 13.969], [-8.468, 1.009, 14.173], [-3.588, 3.531, 14.239], [-5.396, 3.532, 16.128], [-0.578, 0.949, 16.158], [-3.598, 0.936, 16.261], [-8.457, 3.555, 16.246], [-6.642, 0.958, 16.162], [-1.79, 3.563, 16.175], [-3.599, 3.56, 18.185], [-8.454, 0.946, 18.152], [-6.01, 4.869, 18.335], [-1.133, 2.254, 18.359], [-6.02, 2.251, 18.356], [-1.125, 4.862, 18.366], [-3.506, 0.947, 19.821], [-8.367, 3.572, 19.807], [-5.054, 3.556, 20.502], [-0.212, 0.967, 20.529], [-6.693, 0.961, 21.244], [-1.817, 3.561, 21.293], [-4.242, 4.873, 22.722], [-9.091, 2.27, 22.778], [-4.251, 2.271, 22.751], [-9.095, 4.885, 22.765], [-6.647, 3.582, 22.759], [-1.742, 0.961, 22.835], [-3.417, 0.921, 24.822], [-8.257, 3.61, 24.895], [-1.794, 3.578, 24.892], [-6.634, 0.966, 24.843], [-5.092, 3.604, 24.901], [-0.054, 0.937, 24.948]]}}], "notes_on_the_results": {"notes": ["in cells 1 and 2 one or more of the contact's atoms have at least four O neighbours, as in their oxide, which the mixed layer's thickness can miss; the barrier is that of this reacted interface", "at electron barriers under 0.37 eV the Fermi level is inside r²SCAN's own conduction band, whose electrons may hold the barrier up", "in all of its cells the two crystals have mixed, so the interface isn't abrupt: the barrier there is that of the mixed layer found, and not of the contact's own crystal and face, and the interface energy includes the heat of that reaction, as far as this thin cell and short search let it go", "the search could add or remove atoms at the chemical potentials given, as if from a reservoir, and the interface energy includes what that gained; had the two crystals been their only source, with pure elements left over, the same cells would give 0.20 J/m², or less if those elements reacted in turn"]}, "run_times": ["structure search with the learned potential PET-MAD, 2 runs (141 to 144 atoms): 560 to 764 s each on 16 vCPUs (AMD EPYC, Intel Xeon).", "r²SCAN relaxation in our DFT code, 2 runs (141 to 144 atoms): 322 to 595 s each on 16 vCPUs (Intel Xeon).", "r²SCAN single point in our DFT code (141 atoms): 1,881 s on 16 vCPUs (Intel Xeon).", "r²SCAN single point in our DFT code (144 atoms): 375 s on 16 vCPUs (Intel Xeon)."]}